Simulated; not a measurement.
{"material": "amorphous SiO₂/largely crystalline HfO₂ with an oxide layer of 50% Ho and 50% Lu", "family": "dipole layers between amorphous silica and largely crystalline hafnia", "design": {"dopant": "Lu", "codopant": "Ho", "share": 50}, "added_cations_1e14_per_cm2": {"Ho": 3.63, "Lu": 3.63}, "method": "Learned potentials made this structure. NEP89 quenched the two films, and PET-MAD relaxed them, and then, with every mass set to 25 u, melted the middle of the stack at 5000 K, held it at 3200 K for 4.5 ps, cooled it to 1400 K in 9 ps and then to 100 K, and relaxed it. r²SCAN in our DFT code at 500 eV (PAW, Γ point, dipole correction) then relaxed it for up to 12 steps, towards 0.12 eV/Å. Atoms tagged 0 stayed where the potentials put them, and those tagged 2 moved as one body. The undoped stacks' and crystalline oxides' values were calculated beforehand in our DFT code, with the same PAW files. A threshold shift is the vacuum step of a blank, which is the same stack with a layer of HfO₂, less this stack's. The learned potential is poor for open 4f shells, so it melted Y in place of Ho, and only the DFT relaxation tells the two apart. There Ho is trivalent, with its 4f electrons held in the core, so their levels are left out of the gap.", "check_against_measurements": "This method missed its check: for six elements, differences between mean shifts were 0.32 V off, where 0.25 was allowed and predicting no change gives 0.44. That supports a large change's direction, and not its size. The other quantities are unchecked. No measured shift was compared for Ho. No measured shift was compared for Lu.", "limits": "There is no silicon channel, gate metal or fixed charge, and the layer was put at the interface by hand. The potentials have no explicit long-range electrostatics. PET-MAD's energies favour large dipoles more than r²SCAN's do, so it probably exaggerates differences between layers. The slab's free faces can set its gap. The melt's height is fixed by an assumed volume for each oxide, which the added thickness mostly repeats.", "note": "This is one small glass. Its step scatters from glass to glass by 0.6 to 1.2 V, depending on the layer, so only the mean of many is a prediction. A state's shares are as our DFT code divides it among the atoms, and another division would give other shares.", "caution": "Some of these results are doubtful; see the notes after them.", "zero_of_the_shifts": "The blank only adds HfO₂ to HfO₂, which should shift nothing, yet its vacuum step lies 0.26 ± 0.05 V from that of the stack with no layer, for an unknown cause. So the zero of these shifts is unsure by about that much, and those from the blank were mostly more negative than the measured ones. This layer's mean shift is negative from the blank and positive from the stack with no layer, so the calculation doesn't show which way it moves a threshold.", "threshold_shift_of_all_cells_V": {"mean": -0.219, "standard_error": 0.072, "cells": 128, "mean_from_the_stack_with_no_layer": 0.046}, "r2SCAN": {"vacuum_step_hafnia_less_silica_eV": -2.488, "slab_gap_eV": 3.597, "highest_filled_state_shares": {"Si": 0.04, "O": 0.95, "Hf": 0.0, "Lu": 0.0, "Ho": 0.01}, "lowest_empty_state_shares": {"Si": 0.0, "O": 0.39, "Hf": 0.61, "Lu": 0.0, "Ho": 0.0}, "threshold_shift_V": 0.647, "largest_force_left_eV_per_angstrom": 0.116, "dopants": {"Ho": {"effective_coordination_number": 4.91, "oxygen_bond_angstrom": 2.231, "share_of_its_oxygens_on_Si": 0.61, "share_of_its_oxygens_on_Hf": 0.44}, "Lu": {"effective_coordination_number": 5.46, "oxygen_bond_angstrom": 2.229, "share_of_its_oxygens_on_Si": 0.38, "share_of_its_oxygens_on_Hf": 0.67}}, "Si_O_Si_bridges": 42, "oxygens_on_one_Si": 12, "O_O_bonds": 0}, "structure_from_the_learned_potentials": {"cell_angstrom": [10.5, 10.5, 29.0], "elements": "Si O O O O Si Si O O O Si O Si O O Si Si O Si Si O O O O O O O Si O O Si O O O O O O O Si O Si Si O O Si O Si O O O O Si O O O O Si O O O Si O O Si O O Si O O Si Si Si O O O O Hf O O Hf Hf O O O O O Hf O O O O O Hf O O O Hf O O O O O O Hf O O Hf Hf Hf O O O O O Hf O O Hf Hf Hf O O Hf O O Hf O O O O Hf Hf O O Hf O Hf O Hf Hf O Hf Hf O Lu O Lu O O O O O Ho O Ho Ho Ho O O Lu O O Lu O", "tags": "11111010010010001101010101001101001111001001101010010010000111100101101111211121121112111212112221221111212212122111111222222121212211222212222211111111111111111111", "positions_angstrom": [[9.456, 4.375, 11.567], [4.676, 0.268, 11.495], [1.635, 9.208, 11.914], [9.331, 2.02, 14.013], [6.742, 4.057, 16.477], [1.683, 9.349, 5.837], [9.196, 6.801, 9.538], [3.358, 4.165, 8.432], [4.925, 0.256, 5.594], [8.511, 8.0, 10.407], [9.61, 0.079, 6.021], [5.833, 0.377, 8.061], [2.325, 1.277, 13.719], [0.012, 7.313, 8.713], [5.95, 8.423, 5.265], [5.747, 9.278, 8.331], [7.544, 2.748, 9.714], [8.097, 6.071, 15.207], [7.364, 8.308, 6.109], [5.028, 1.728, 10.857], [2.105, 6.207, 7.68], [0.505, 4.253, 12.24], [8.967, 1.576, 5.843], [0.975, 0.544, 14.293], [4.511, 8.769, 7.386], [5.407, 8.859, 9.822], [7.072, 8.589, 7.692], [4.584, 9.181, 5.791], [6.595, 1.576, 10.366], [2.086, 1.26, 12.072], [1.116, 0.447, 8.142], [3.231, 4.782, 12.267], [8.209, 4.13, 6.533], [3.106, 8.949, 5.114], [6.592, 9.009, 12.066], [1.618, 6.725, 12.145], [6.565, 3.975, 9.475], [5.023, 2.913, 11.962], [8.014, 2.541, 6.765], [8.266, 6.064, 8.433], [7.45, 7.688, 11.614], [0.682, 6.831, 7.308], [0.907, 7.991, 6.23], [10.143, 0.345, 12.011], [5.138, 9.243, 11.361], [1.533, 2.036, 8.127], [9.959, 0.561, 13.622], [8.243, 2.182, 8.337], [1.563, 5.0, 10.087], [2.145, 10.183, 7.149], [6.48, 2.259, 6.357], [1.133, 0.13, 11.357], [10.131, 0.107, 7.578], [10.202, 5.732, 6.652], [8.693, 4.606, 13.004], [7.892, 6.78, 5.94], [8.597, 5.654, 6.884], [3.987, 2.076, 7.167], [8.492, 9.428, 5.701], [9.529, 5.705, 10.687], [1.793, 5.187, 11.679], [3.791, 6.31, 9.77], [8.808, 3.153, 10.753], [5.31, 1.259, 6.798], [0.48, 10.253, 5.143], [3.841, 2.019, 9.733], [3.064, 2.584, 8.365], [1.157, 0.086, 9.74], [4.047, 8.298, 12.131], [2.675, 5.5, 9.0], [2.477, 8.03, 12.588], [7.701, 5.712, 13.681], [7.172, 7.57, 17.14], [5.36, 10.196, 18.438], [1.895, 9.331, 22.073], [9.008, 0.088, 17.946], [7.292, 9.268, 18.219], [5.514, 5.645, 18.103], [8.894, 9.331, 22.071], [3.416, 9.514, 18.583], [2.045, 6.653, 19.8], [3.645, 9.005, 23.885], [1.819, 0.314, 18.127], [1.979, 5.829, 17.978], [0.091, 0.264, 20.178], [1.891, 1.358, 21.871], [0.261, 4.171, 17.767], [0.197, 5.777, 20.178], [3.654, 5.372, 20.18], [5.394, 4.079, 22.071], [8.9, 5.006, 18.333], [8.895, 4.083, 22.075], [5.438, 6.678, 19.83], [0.253, 8.4, 16.466], [3.644, 1.312, 23.825], [0.143, 6.564, 23.836], [3.646, 10.444, 22.355], [0.67, 5.167, 15.901], [7.144, 6.563, 23.831], [1.895, 4.083, 22.07], [6.968, 7.881, 19.776], [7.244, 0.074, 20.135], [3.568, 0.591, 20.13], [5.572, 1.342, 19.759], [0.147, 3.753, 23.884], [9.284, 8.223, 18.908], [5.394, 7.859, 23.461], [0.143, 10.446, 22.356], [6.989, 3.932, 18.472], [7.143, 3.753, 23.886], [2.047, 3.158, 18.375], [0.143, 9.007, 23.884], [8.892, 1.359, 21.874], [7.154, 2.661, 20.222], [6.116, 5.942, 16.057], [5.076, 2.909, 18.633], [10.165, 2.806, 16.49], [8.786, 1.486, 19.681], [8.782, 6.518, 19.723], [8.894, 7.859, 23.462], [8.895, 6.61, 21.877], [3.646, 6.563, 23.833], [5.394, 2.607, 23.461], [5.392, 1.358, 21.875], [0.144, 1.313, 23.828], [1.603, 1.618, 19.657], [7.142, 9.004, 23.886], [3.388, 8.564, 16.829], [5.392, 6.606, 21.878], [1.593, 8.458, 19.154], [8.894, 2.608, 23.46], [1.893, 7.86, 23.465], [10.355, 2.762, 19.438], [7.087, 5.341, 20.224], [0.145, 5.198, 22.362], [5.395, 9.329, 22.069], [3.645, 5.197, 22.36], [7.145, 1.312, 23.832], [0.177, 9.429, 18.103], [7.145, 5.195, 22.359], [1.893, 6.61, 21.88], [1.894, 2.608, 23.457], [7.146, 10.446, 22.358], [3.644, 3.754, 23.885], [7.912, 8.352, 15.176], [3.69, 0.637, 14.251], [0.235, 3.605, 14.555], [9.034, 10.055, 14.453], [7.018, 10.067, 16.269], [6.553, 6.444, 11.241], [2.591, 7.995, 14.21], [8.139, 7.206, 13.04], [4.375, 9.182, 15.008], [4.14, 5.112, 15.812], [4.311, 3.855, 13.887], [8.386, 1.353, 16.061], [5.174, 4.987, 10.715], [7.82, 2.178, 17.979], [3.9, 7.953, 19.754], [1.767, 7.052, 16.057], [5.869, 7.7, 14.873], [6.178, 5.151, 13.809], [3.703, 4.402, 17.85], [2.259, 2.845, 14.231]]}, "structure_after_r2SCAN": {"cell_angstrom": [10.5, 10.5, 29.0], "elements": "Si O O O O Si Si O O O Si O Si O O Si Si O Si Si O O O O O O O Si O O Si O O O O O O O Si O Si Si O O Si O Si O O O O Si O O O O Si O O O Si O O Si O O Si O O Si Si Si O O O O Hf O O Hf Hf O O O O O Hf O O O O O Hf O O O Hf O O O O O O Hf O O Hf Hf Hf O O O O O Hf O O Hf Hf Hf O O Hf O O Hf O O O O Hf Hf O O Hf O Hf O Hf Hf O Hf Hf O Lu O Lu O O O O O Ho O Ho Ho Ho O O Lu O O Lu O", "tags": "11111010010010001101010101001101001111001001101010010010000111100101101111211121121112111212112221221111212212122111111222222121212211222212222211111111111111111111", "positions_angstrom": [[9.378, 4.348, 11.474], [4.612, 0.211, 11.499], [1.48, 9.065, 11.784], [8.871, 1.925, 13.728], [6.075, 3.848, 16.035], [1.683, 9.349, 5.837], [9.186, 6.819, 9.52], [3.358, 4.165, 8.432], [4.925, 0.256, 5.594], [8.52, 8.038, 10.385], [9.61, 0.079, 6.021], [5.833, 0.377, 8.061], [2.065, 1.236, 13.711], [0.012, 7.313, 8.713], [5.95, 8.423, 5.265], [5.747, 9.278, 8.331], [7.483, 2.695, 9.7], [7.682, 5.91, 15.047], [7.364, 8.308, 6.109], [5.0, 1.661, 10.843], [2.105, 6.207, 7.68], [0.401, 4.153, 12.154], [8.967, 1.576, 5.843], [0.586, 0.726, 14.252], [4.511, 8.769, 7.386], [5.403, 8.843, 9.809], [7.072, 8.589, 7.692], [4.584, 9.181, 5.791], [6.569, 1.495, 10.36], [1.902, 1.135, 12.076], [1.116, 0.447, 8.142], [3.126, 4.569, 12.168], [8.209, 4.13, 6.533], [3.106, 8.949, 5.114], [6.524, 8.947, 12.056], [1.578, 6.586, 12.166], [6.473, 3.908, 9.537], [5.001, 2.793, 11.991], [8.014, 2.541, 6.765], [8.266, 6.064, 8.433], [7.4, 7.671, 11.512], [0.682, 6.831, 7.308], [0.907, 7.991, 6.23], [9.973, 0.183, 11.913], [5.071, 9.19, 11.336], [1.533, 2.036, 8.127], [9.624, 0.508, 13.467], [8.243, 2.182, 8.337], [1.496, 4.974, 10.016], [2.145, 10.183, 7.149], [6.48, 2.259, 6.357], [0.992, 0.012, 11.308], [10.131, 0.107, 7.578], [10.202, 5.732, 6.652], [8.57, 4.546, 12.9], [7.892, 6.78, 5.94], [8.597, 5.654, 6.884], [3.987, 2.076, 7.167], [8.492, 9.428, 5.701], [9.493, 5.717, 10.675], [1.716, 5.07, 11.613], [3.758, 6.257, 9.863], [8.772, 3.102, 10.689], [5.31, 1.259, 6.798], [0.48, 10.253, 5.143], [3.816, 1.988, 9.736], [3.064, 2.584, 8.365], [1.115, 0.05, 9.712], [3.948, 8.221, 11.997], [2.675, 5.5, 9.0], [2.399, 7.959, 12.477], [7.468, 5.598, 13.477], [6.728, 7.476, 16.876], [4.814, 10.111, 18.03], [1.339, 9.248, 21.646], [8.504, 0.04, 17.496], [6.776, 9.23, 17.879], [5.016, 5.556, 17.716], [8.337, 9.248, 21.644], [2.856, 9.436, 18.272], [1.499, 6.606, 19.399], [3.089, 8.921, 23.458], [1.274, 0.231, 17.71], [1.52, 5.812, 17.593], [-0.464, 0.194, 19.759], [1.334, 1.275, 21.444], [-0.31, 4.136, 17.454], [-0.37, 5.694, 19.693], [3.111, 5.304, 19.76], [4.838, 3.996, 21.644], [8.274, 4.908, 17.924], [8.339, 4.0, 21.648], [4.876, 6.62, 19.426], [-0.234, 8.184, 16.082], [3.088, 1.229, 23.398], [-0.413, 6.481, 23.409], [3.09, 10.36, 21.928], [0.238, 5.011, 15.608], [6.588, 6.48, 23.404], [1.339, 3.999, 21.643], [6.402, 7.832, 19.411], [6.718, -0.016, 19.741], [3.027, 0.538, 19.72], [5.065, 1.287, 19.308], [-0.409, 3.67, 23.458], [8.739, 8.202, 18.538], [4.838, 7.775, 23.034], [-0.413, 10.362, 21.929], [6.398, 3.814, 18.063], [6.587, 3.67, 23.46], [1.48, 3.11, 18.006], [-0.413, 8.923, 23.457], [8.336, 1.276, 21.448], [6.651, 2.624, 19.843], [5.668, 5.917, 15.726], [4.471, 2.896, 18.332], [9.508, 2.744, 16.255], [8.242, 1.402, 19.282], [8.185, 6.461, 19.276], [8.337, 7.776, 23.035], [8.339, 6.527, 21.45], [3.089, 6.479, 23.406], [4.837, 2.524, 23.034], [4.836, 1.275, 21.448], [-0.412, 1.229, 23.401], [1.052, 1.537, 19.239], [6.586, 8.921, 23.459], [3.002, 8.389, 16.61], [4.836, 6.523, 21.451], [1.025, 8.416, 18.796], [8.338, 2.524, 23.034], [1.337, 7.777, 23.038], [9.782, 2.691, 19.078], [6.512, 5.279, 19.815], [-0.412, 5.114, 21.935], [4.839, 9.246, 21.642], [3.089, 5.113, 21.933], [6.589, 1.228, 23.405], [-0.348, 9.33, 17.65], [6.589, 5.111, 21.932], [1.337, 6.527, 21.453], [1.338, 2.524, 23.03], [6.589, 10.362, 21.931], [3.088, 3.67, 23.458], [7.635, 8.221, 14.927], [3.39, 0.572, 14.298], [-0.084, 3.368, 14.346], [8.722, 10.003, 14.333], [6.443, 9.922, 15.868], [6.566, 6.427, 11.047], [2.458, 8.053, 14.084], [8.025, 7.114, 12.953], [4.233, 9.202, 15.026], [3.66, 5.185, 15.448], [4.141, 3.664, 13.815], [7.791, 1.29, 15.699], [5.14, 4.935, 10.835], [6.942, 1.883, 17.641], [3.323, 7.897, 19.471], [1.433, 6.915, 15.658], [5.534, 7.579, 14.574], [5.93, 5.078, 13.399], [3.15, 4.354, 17.451], [2.067, 2.81, 14.176]]}, "notes_on_the_results": {"known_limit": "Where our DFT code holds a lanthanide's 4f shell in the core, it uses pslibrary's PAW files with an added f projector. That projector was set by agreement with VASP, so a repeat in VASP isn't wholly independent. "}, "run_times": ["melt and quench of 2 cells with the learned potential PET-MAD, 64 runs (164 atoms): 3,390 to 8,119 s each on 4 vCPUs (AMD EPYC).", "r²SCAN relaxation in our DFT code, 128 runs (164 atoms): 139 to 1,400 s each on 16 vCPUs (AMD EPYC, Intel Xeon).", "HSE06 single point in our DFT code, 4 runs (164 atoms): 642 to 1,086 s each on 16 vCPUs (AMD EPYC, Intel Xeon)."]}